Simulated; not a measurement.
{"formula": "LaPdSb2", "space_group": "P4/nmm", "property": "vacancy", "of": {"defect": "La vacancy", "charge": 0}, "method": {"name": "r²SCAN+rVV10 supercell, relaxed in a fixed cell", "program": "dft", "known_error": "In 25 pure metals the vacancy's energy was 0.3 eV from the measured one on average and up to 1.1 eV off; no alloy or metallic compound was checked, and of magnetic compounds only two oxides, whose O vacancies were 0.3 and 0.9 eV too high."}, "notes": ["It is in a supercell of 48 atoms that repeats every 10.1 Å.", "In the compound the chemical potential of La is at most its element's, and wherever it is lower, the vacancy costs less by as much.", "The values leave out spin–orbit coupling."], "caution": "Some of these results are doubtful; see the notes after them.", "structure": {"origin_choice": 2, "cell": {"a": 4.502, "c": 10.105}, "sites": [["La", "2c", 0.25, 0.25, 0.2492], ["Pd", "2a", 0.75, 0.25, 0], ["Sb", "2b", 0.75, 0.25, 0.5], ["Sb", "2c", 0.25, 0.25, 0.8557]], "relaxed_in": "r²SCAN+rVV10", "starting_structure": "a calculated one from the Materials Project"}, "values": {"formation_energy_with_its_atom_put_in_its_element_eV": 4.62, "the_same_with_no_atom_moved_eV": 4.84, "element_as": "double hcp La (space group P6_3/mmc)", "change_of_net_moment_muB": 0.0}, "ground_state": {"method": "r²SCAN+rVV10", "program": "dft", "energy_above_hull_meV_per_atom": 10, "magnetic_order": "none"}, "notes_on_the_results": {"notes": ["Relaxing moves the nearest atoms: 9 Sb by 0.02 to 0.22 Å inwards; 4 Pd by 0.04 Å outwards on average.", "One La lies 8.7 Å away, about as far as the supercell reaches, yet its bond to one Sb, which is 7.2 Å from the defect, goes from 3.95 to 3.79 Å. So the distortion may be that of the defect and its copies together, and a lone one's may differ. A learned potential (PET-OMat) gave DFT its first guess, and found no other low minimum by pushing the atoms around this vacancy."]}, "run_times": {"this_property": ["The learned potential PET-OMat, relaxations of a supercell with a vacancy (47 atoms, 1 defect position): 44 s on 16 vCPUs (AMD EPYC).", "r²SCAN+rVV10 relaxation in a fixed cell (47 atoms, 18 k-points, 7 steps): 6 s on one H100 GPU.", "r²SCAN+rVV10 single point, 2 runs (47 atoms, 18 k-points, spin-polarised): 1.9 to 2.2 min each on 16 vCPUs (AMD EPYC).", "r²SCAN+rVV10 single point, 2 runs (8 atoms): 14 s (108 k-points) and 2.9 min (720 k-points) on 4 vCPUs (Intel Xeon).", "r²SCAN+rVV10 single point (47 atoms, 18 k-points): 99 s on 4 vCPUs (AMD EPYC).", "r²SCAN+rVV10 single point, 2 runs (120 k-points): 2.8 min (48 atoms) and 4.7 min (47 atoms) on 16 vCPUs (AMD EPYC).", "r²SCAN+rVV10 relaxation in a fixed cell (48 atoms, 18 k-points, 6 steps): 93 s on 16 vCPUs (AMD EPYC).", "Together these used 4.0 vCPU-hours and 6 s of an H100.", "Its runs, timed or not, include those on the perfect crystal, but not any shared ones behind its element's energy."]}}